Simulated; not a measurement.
{"material": "amorphous In₃₉Zn₃₂Sn₂₉ oxide", "family": "amorphous oxide semiconductors", "design": {"base": "Zn", "second": "Sn", "second_percent": 29, "third": "In", "third_percent": 39, "fourth": null, "fourth_percent": 0}, "nominal_atomic_percent": {"In": 15.69, "O": 59.76, "Sn": 11.67, "Zn": 12.88}, "method": "One cell of this glass, which learned potentials quenched from the melt and DFT then relaxed. One cell's values scatter about the glass's. Springs kept the hot anions from pairing. So fast a quench leaves more disorder than a real glass has, and the composition may really crystallise or unmix. VASP then calculated the cells in r²SCAN+rVV10 at one k-point, without spin. A cell counts as relaxed if no force is over 0.15 eV/Å. A learned potential proposes how the ions follow a strain or a field, and directions in which it slides are pinned. That can leave one cell's modulus a fifth too high. The moduli are Voigt's averages, an upper bound. Neighbours are counted within 1.32 times the cation's usual distance to its three nearest anions, and their means are over the cations. The mean bond length averages each kind of bond's median. The formation energy is from the elements' crystals and molecules, whose runs had their own cutoff and k-meshes, with no correction. The electrons' responses are plain r²SCAN's. ε∞ is from our DFT code, by perturbation theory on a 3×3×3 mesh, with the cells as VASP had relaxed them. The ions' part of κ is VASP's, with Born charges from a finite field at one k-point. The spectrum is VASP's, of independent electrons on a 3×3×3 mesh, with the empty bands raised by HSE06's shift. Tauc's line is fitted where α is 30,000 to 200,000 per cm, and no gap is given where it ends well below the cells' lowest transitions. The index is at 633 nm, from our DFT code's ε∞, with that spectrum's dispersion.", "check_against_measurements": {"summary": "Against measurements on dense films and bulk glasses of oxides and oxynitrides, this method's mean error, and its root-mean-square error in a change, were: density 1% low and 5% (45 cases); Young's modulus 18% low and 21% (29 cases); index 1% high and 3% (34 cases); dielectric constant κ 3% low and 37% (76 cases); Tauc gap 13% low and 23% (31 cases, and 1 with no value). Over amorphous materials of all sorts, they were 1% high and 2% for 50 bond lengths, and 1% high and 13% for 53 coordination numbers. No formation energy or thermal conductivity was compared. Those cases had ε∞ from VASP's finite field at one k-point, so the index and κ with our DFT code's ε∞ haven't been compared with measurements.", "properties": {"density": {"bar": "met", "least_change_taken_as_resolved": "12%"}, "Young's modulus": {"bar": "missed, with an error in a change of 21% (23% among films), against a bar of 11% and 64% for predicting no change", "least_change_taken_as_resolved": "26%"}, "refractive index": {"bar": "missed, with an error in a change of 4.1% among films, against a bar of 3.5% and 19% for predicting no change", "least_change_taken_as_resolved": "7%"}, "dielectric constant κ": {"bar": "missed, with an error in a change of 37% (45% among films), against a bar of 15% and 90% for predicting no change", "least_change_taken_as_resolved": "57%"}, "mean bond length": {"bar": "missed, with an error in a change of 2.7% among films, against a bar of 2% and 22% for predicting no change", "least_change_taken_as_resolved": "4%"}, "mean coordination number": {"bar": "missed, with an error in a change of 13% (15% among films), against a bar of 10% and 69% for predicting no change", "least_change_taken_as_resolved": "17%"}}}, "atoms_in_the_cell": {"In": 16, "O": 61, "Sn": 12, "Zn": 13}, "density_g_per_cm3": 6.325, "youngs_modulus_gpa": 82.503, "mean_coordination": 5.268, "mean_bond_length_angstrom": 2.084, "formation_energy_ev_per_atom": -1.679, "static_dielectric_constant": 18.563, "refractive_index": 2.159, "bulk_modulus_gpa": 91.987, "shear_modulus_gpa": 30.545, "electronic_dielectric_constant": 4.368, "hse06_gap_between_levels_at_gamma_ev": 2.257, "failures": [], "structure_from_the_learned_potential": {"cubic_cell_side_angstrom": 11.046, "positions_angstrom": {"In": [[9.696, 8.593, 10.673], [1.167, 10.203, 9.166], [0.071, 7.163, 7.97], [4.192, 1.858, 8.967], [5.856, 7.786, 0.655], [10.827, 1.574, 3.007], [0.805, 3.962, 5.341], [4.848, 6.227, 5.717], [0.537, 10.455, 5.563], [3.803, 10.148, 5.926], [8.862, 9.872, 7.614], [3.574, 8.2, 3.111], [9.14, 6.718, 5.261], [6.333, 0.989, 6.875], [7.958, 6.351, 9.099], [6.864, 9.072, 4.532]], "O": [[1.946, 8.184, 9.041], [4.194, 8.545, 10.467], [0.315, 1.509, 4.992], [3.766, 4.226, 2.072], [8.822, 0.573, 9.025], [5.733, 1.648, 4.843], [0.601, 9.447, 0.045], [0.499, 3.75, 3.323], [8.976, 7.095, 7.323], [2.754, 9.364, 1.602], [0.883, 5.339, 8.741], [1.459, 6.345, 0.528], [9.996, 6.626, 9.831], [2.317, 10.229, 4.468], [10.296, 3.289, 9.721], [5.852, 6.696, 8.431], [0.119, 5.949, 5.72], [9.765, 7.972, 1.678], [4.862, 3.282, 10.514], [4.838, 9.375, 4.263], [9.6, 10.925, 6.052], [5.406, 4.393, 4.83], [10.644, 10.489, 3.039], [10.64, 3.149, 6.93], [6.062, 10.011, 0.492], [9.842, 2.337, 1.425], [1.609, 1.159, 1.91], [7.504, 1.736, 10.997], [5.015, 3.287, 7.534], [6.975, 10.068, 6.469], [2.594, 3.906, 6.301], [4.445, 0.583, 2.011], [3.284, 6.377, 7.121], [10.417, 9.114, 8.724], [7.753, 2.425, 6.506], [0.377, 1.019, 10.109], [3.75, 5.66, 9.712], [4.201, 6.877, 1.559], [7.097, 8.055, 2.442], [7.735, 7.317, 10.987], [1.058, 0.453, 7.539], [5.836, 0.566, 8.906], [2.345, 2.864, 8.971], [4.443, 8.952, 7.434], [6.59, 5.345, 1.428], [9.013, 2.701, 4.096], [1.62, 3.819, 0.426], [7.527, 9.118, 9.052], [9.629, 5.072, 1.017], [8.857, 10.418, 0.477], [8.663, 5.565, 3.588], [7.229, 4.503, 9.75], [6.601, 7.287, 5.693], [8.946, 8.603, 4.41], [6.514, 2.884, 2.364], [3.04, 0.414, 10.224], [4.081, 0.97, 6.798], [7.514, 10.768, 3.328], [3.203, 6.744, 4.451], [3.0, 2.328, 4.142], [0.855, 8.548, 6.402]], "Sn": [[8.896, 9.581, 2.539], [7.232, 10.853, 10.136], [4.116, 10.423, 0.477], [9.525, 1.615, 10.687], [0.063, 5.04, 10.624], [3.846, 7.523, 8.71], [9.506, 1.857, 5.853], [4.176, 2.807, 5.658], [3.167, 5.264, 0.545], [6.629, 3.507, 0.403], [8.336, 6.473, 1.79], [0.558, 2.255, 8.426]], "Zn": [[1.868, 1.917, 0.091], [5.454, 4.567, 2.872], [1.782, 7.058, 5.662], [7.12, 3.048, 4.513], [6.149, 0.993, 2.835], [6.366, 8.415, 7.46], [5.448, 4.632, 8.91], [0.967, 10.293, 1.699], [9.688, 4.062, 2.695], [2.587, 4.707, 8.116], [3.022, 0.619, 3.298], [2.23, 3.299, 2.63], [2.004, 8.085, 0.054]]}}, "structure_relaxed_by_dft": {"cubic_cell_side_angstrom": 11.013, "positions_angstrom": {"In": [[9.69, 8.569, 10.652], [1.179, 10.169, 9.127], [0.092, 7.141, 7.946], [4.185, 1.867, 8.946], [5.843, 7.753, 0.635], [10.801, 1.581, 3.006], [0.794, 3.94, 5.316], [4.825, 6.186, 5.694], [0.505, 10.412, 5.499], [3.748, 10.118, 5.926], [8.84, 9.769, 7.562], [3.569, 8.163, 3.1], [9.115, 6.702, 5.251], [6.32, 0.973, 6.852], [7.946, 6.351, 9.07], [6.831, 9.038, 4.509]], "O": [[1.927, 8.146, 9.01], [4.167, 8.525, 10.436], [0.313, 1.522, 4.995], [3.754, 4.21, 2.087], [8.801, 0.558, 8.974], [5.72, 1.636, 4.83], [0.62, 9.417, 0.049], [0.487, 3.75, 3.298], [8.946, 7.139, 7.3], [2.762, 9.344, 1.607], [0.883, 5.314, 8.714], [1.461, 6.308, 0.54], [9.98, 6.608, 9.804], [2.299, 10.181, 4.438], [10.267, 3.27, 9.701], [5.83, 6.686, 8.43], [0.104, 5.925, 5.715], [9.75, 7.952, 1.696], [4.831, 3.294, 10.507], [4.806, 9.339, 4.275], [9.555, 10.895, 6.035], [5.404, 4.367, 4.816], [10.634, 10.458, 3.069], [10.593, 3.157, 6.926], [6.059, 9.972, 0.485], [9.788, 2.303, 1.428], [1.604, 1.158, 1.908], [7.476, 1.734, 10.946], [4.982, 3.308, 7.513], [6.953, 10.03, 6.439], [2.585, 3.912, 6.264], [4.448, 0.599, 1.986], [3.268, 6.377, 7.085], [10.401, 9.095, 8.703], [7.718, 2.44, 6.521], [0.375, 0.996, 10.076], [3.73, 5.645, 9.672], [4.185, 6.847, 1.537], [7.066, 8.038, 2.442], [7.731, 7.308, 10.956], [1.064, 0.449, 7.494], [5.816, 0.568, 8.884], [2.341, 2.851, 8.94], [4.415, 8.96, 7.447], [6.563, 5.354, 1.407], [8.979, 2.705, 4.104], [1.617, 3.787, 0.427], [7.492, 9.078, 9.023], [9.58, 5.049, 1.005], [8.849, 10.4, 0.48], [8.62, 5.55, 3.589], [7.224, 4.493, 9.706], [6.572, 7.251, 5.675], [8.928, 8.59, 4.414], [6.524, 2.896, 2.353], [3.032, 0.412, 10.179], [4.061, 0.974, 6.788], [7.495, 10.75, 3.329], [3.191, 6.688, 4.414], [2.975, 2.302, 4.135], [0.853, 8.527, 6.367]], "Sn": [[8.881, 9.57, 2.541], [7.219, 10.815, 10.093], [4.114, 10.392, 0.464], [9.498, 1.591, 10.65], [0.063, 5.018, 10.595], [3.824, 7.503, 8.686], [9.464, 1.856, 5.859], [4.155, 2.79, 5.64], [3.171, 5.216, 0.534], [6.623, 3.509, 0.393], [8.313, 6.462, 1.792], [0.559, 2.238, 8.396]], "Zn": [[1.872, 1.89, 0.08], [5.448, 4.562, 2.859], [1.771, 7.027, 5.622], [7.093, 3.069, 4.525], [6.14, 1.013, 2.838], [6.327, 8.391, 7.431], [5.437, 4.647, 8.873], [0.973, 10.255, 1.705], [9.636, 4.042, 2.685], [2.586, 4.693, 8.078], [3.032, 0.6, 3.282], [2.215, 3.264, 2.601], [2.016, 8.046, 0.073]]}}, "run_times": ["r²SCAN response to a field in our DFT code, 4 runs (99 to 102 atoms): 27 to 36 s each on one H100."]}